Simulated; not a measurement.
{"formula": "Hf8C3P2N3", "space_group": "P-3m1", "property": "Bader charges", "method": {"name": "r²SCAN, with Bader's analysis of the density", "program": "our DFT code", "known_error": "In our tests on over 100 crystals, our DFT code's and VASP's mean charges of an element differed by 0.01 e in the median, and by about 0.3 e at most, in perchlorates, where our DFT code's match a calculation with all the electrons."}, "notes": ["Sites are numbered by element in the order of the structure's list, and are given only where an element's atoms differ by 0.05 e or more.", "A Bader charge is not an oxidation state: in a salt it's usually smaller, and in an alloy it also counts how the atoms share the space.", "Our own script averages the atoms' charges, and gives any maximum of the density on a bond between two like atoms of a non-metal or metalloid to those atoms.", "Electrons between the atoms, as in an electride, count as an atom's unless the density has a maximum there.", "The values leave out spin–orbit coupling."], "structure": {"cell": {"a": 3.321, "c": 22.448}, "sites": [["Hf", "2c", 0, 0, 0.1731], ["Hf", "2c", 0, 0, 0.3315], ["Hf", "2d", "1/3", "2/3", 0.0575], ["Hf", "2d", "1/3", "2/3", 0.4414], ["C", "1a", 0, 0, 0], ["C", "2d", "1/3", "2/3", 0.8795], ["P", "2d", "1/3", "2/3", 0.254], ["N", "1b", 0, 0, 0.5], ["N", "2d", "1/3", "2/3", 0.6121]], "relaxed_in": "r²SCAN", "starting_structure": "a calculated one from the Open Quantum Materials Database"}, "values": {"mean_charges_e": {"Hf": 1.95, "C": -2.13, "P": -1.6, "N": -2.01}, "charges_of_unlike_sites_e": {"Hf1": 1.92, "Hf2": 1.81, "Hf3": 2.02, "Hf4": 2.05}, "mean_basin_volumes_Å3": {"Hf": 11.7, "C": 14.1, "P": 20.4, "N": 12.6}}, "ground_state": {"method": "r²SCAN", "program": "our DFT code", "energy_above_hull_meV_per_atom": 105, "magnetic_order": "none"}, "run_times": {"this_property": ["Our DFT code, r²SCAN single point with Bader charges (16 atoms, 450 k-points): 33 s on 16 vCPUs (Intel Xeon)."]}}